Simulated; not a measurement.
{"formula": "FrAmSe2", "space_group": "R-3m", "property": "relaxed structure and formation energy", "method": {"name": "r²SCAN+rVV10", "program": "dft", "known_error": "On compounds of Pa to Cm in our tests, with or without rVV10, it missed over 50 measured formation enthalpies by 0.07 to 0.08 eV per atom and 147 volumes by 2.2% on average."}, "notes": ["DFT took every step of the relaxation. No distortion of lower symmetry was looked for, except any that an order of spins or orbitals brings, so the crystal may be unstable against one.", "The values with spin–orbit coupling rest on a further run, with no atom moved and the spins started along c. All the others leave it out. With Pa to Cm we haven't tested the coupling's effect on the formation energy against measurement, and it can differ much between functionals and between programs.", "The hull is built from a list of measured and predicted phases of these elements, in the same method. Most of those were relaxed by a learned potential and then loosely by DFT, which in a few left the potential's cell as it was.", "The density takes Am's mass number as 243.", "The states at the Fermi level are averaged over about 0.1 eV.", "Nearly all the compounds of Am and Fr from which the hull is built are copies of like elements' compounds, so a missing competing phase is likelier than usual.", "A partly filled 5f shell has several states in r²SCAN, and a calculation can end in one that is up to 0.1 eV per atom above the lowest, with another gap and another ranking of the magnetic orders. In our tests, r²SCAN's volumes for metals with moments on americium ran from 4 to 15% too large. In our tests against measurement, r²SCAN bound trivalent americium too weakly, by about 0.8 eV for each Am atom, and tetravalent by 0.4. So it can make americium divalent where it really isn't.", "The moments on americium are the spins alone, without the orbital moment. In trivalent americium, the usual kind, the orbital moment cancels the spin, so americium may really have no moment.", "Francium and americium have no stable isotopes, so this crystal is radioactive.", "DFT can miss strong correlation in the 5f bands of americium, so the real states at the Fermi level may be quite different.", "r²SCAN+rVV10 can give a metal moments that are too large, or that the real one lacks, and can choose the wrong order."], "caution": "Some of these results are doubtful; see the notes after them.", "values": {"formation_energy_eV_per_atom": -1.725, "energy_above_hull_meV_per_atom": 0, "band_gap_eV": 0.0, "states_at_fermi_level_per_eV_per_atom": 0.66, "unenhanced_sommerfeld_coefficient_mJ_per_K2_per_mol_of_atoms": 1.56, "density_g_per_cm3": 7.52, "volume_Å3_per_atom": 34.47, "magnetic_order": "ferromagnetic", "kind_of_order_is_decided_in_this_method": false, "net_moment_μB_per_formula_unit": 6.0, "formation_energy_with_spin_orbit_eV_per_atom": -1.758, "band_gap_with_spin_orbit_eV": 0.0, "states_at_fermi_level_with_spin_orbit_per_eV_per_atom": 0.7, "dimensions_of_bonding": 3, "is_polar": false, "nearest_neighbours_Å": {"Am–Se": 2.94, "Fr–Se": 3.67}, "neighbours": {"Fr": "6 Se at 3.67 Å", "Am": "6 Se at 2.94 Å [AmSe₆ octahedron, angles 84 to 96°]", "Se": "3 Am at 2.94 Å and 3 Fr at 3.67 Å"}, "lowest_mixture_of_other_formulas": [{"formula": "FrAm3Se4", "space_group": "P6_3/mmc", "share_of_atoms": 0.667, "formation_energy_eV_per_atom": -1.95, "structure_is_by_analogy": true}, {"formula": "Fr2Se2", "space_group": "Pbam", "share_of_atoms": 0.333, "formation_energy_eV_per_atom": -1.098, "structure_is_by_analogy": true}], "energy_above_that_mixture_meV_per_atom": -58}, "structure": {"cell": {"a": 4.357, "c": 25.153}, "sites": [["Fr", "3a", 0, 0, 0], ["Am", "3b", 0, 0, 0.5], ["Se", "6c", 0, 0, 0.2272]], "relaxed_in": "r²SCAN+rVV10", "before_relaxation": {"source": "a guess, made by putting other elements into another crystal's structure, with its cell estimated from like compounds, by learned potentials and a fit to DFT's volumes", "space_group": "R-3m", "cell": {"a": 4.371, "c": 25.238}, "sites": [["Fr", "3a", 0, 0, 0], ["Am", "3b", 0, 0, 0.5], ["Se", "6c", 0, 0, 0.2293]]}}, "notes_on_the_results": {"notes": ["Through its 6 Se, Am shares edges with 6 Am. That count leaves out Fr.", "The formation energy is relative to bcc Fr (a calculated form, as the solid has never been made), double hcp Am (antiferromagnetic in r²SCAN+rVV10, unlike the real metal) and trigonal Se.", "Another structure of this formula, one built by analogy with a form of CsPuSe₂, in space group P6_3/mmc, lies 3 meV per atom below the crystal, which counts as a tie, and has nearly the same volume.", "The relaxed crystal is itself among the listed phases, one built by analogy with a form of RbSmSe₂.", "The magnetic order is undecided, since the lowest states are too close to rank with confidence."]}, "run_times": {"relaxation_and_ground_state": ["r²SCAN+rVV10 single point, 6 runs (spin-polarised): from 23 s (4 atoms, 100 k-points, light settings) to 70 s (4 atoms, 81 k-points) on 4 vCPUs (Intel Xeon), summing to 4.0 min.", "r²SCAN+rVV10 single point, 6 runs (spin-polarised): from 9 s (8 atoms, 50 k-points, light settings) to 96 s (16 atoms, 64 k-points, light settings) on 16 vCPUs, summing to 4.3 min.", "r²SCAN+rVV10 relaxation, 3 runs (4 atoms, spin-polarised, 5 steps): from 84 s (338 k-points) to 2.1 min (2,048 k-points) on 16 vCPUs (Intel Xeon), summing to 5.3 min.", "r²SCAN+rVV10 single point with band energies, 4 runs (4 atoms, 2,048 k-points, spin-polarised): from 44 s (bands at 21 k-points) to 99 s (bands at 12 k-points) on 16 vCPUs (Intel Xeon), summing to 4.9 min.", "r²SCAN+rVV10 single point with density of states (4 atoms, 1,323 k-points, spin-polarised): 40 s on 16 vCPUs (Intel Xeon).", "r²SCAN+rVV10+SOC single point with density of states (4 atoms, 1,323 k-points): 3.4 min on 16 vCPUs (Intel Xeon).", "Together these used 5.2 vCPU-hours."]}}